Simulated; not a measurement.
{"formula": "SrPd3Zn2", "space_group": "P6/mmm", "property": "orbital make-up of the electronic states", "method": {"name": "r²SCAN, with Löwdin's projections of the states", "program": "our DFT code", "known_error": "In our tests on 61 crystals, our DFT code and VASP agreed within 0.05 eV on a centre and 1 point on a share nine times in ten, but another choice of orbitals often changes a share by 10 to 60% of itself, and typically moves a centre by 0.1 eV, or by 0.3 for an early metal's d and 0.7 for a metal's p."}, "notes": ["Our DFT code projects the states on free atoms' orbitals, made orthogonal by Löwdin's method, and our own script averages over energy, so counts and shares are approximate.", "A shell's centre is the mean energy of the middle 80% of its filled states, over all its element's atoms, and its marks are the means around their 10% and 90% points. Its count includes its share of the bonds, so a formally empty shell has one too.", "In our tests against measurement (in arXiv:1505.05245 and arXiv:2007.11150), r²SCAN put the d states of Zn and Cd 1.6 to 3.2 eV too high.", "Energies are from the Fermi level, and states are counted down to −12 eV, or −17 for Zn 3d. A shell may have gaps between its marks, so its centre is a mean and needn't be a level. Weight in a distant band can pull a mark far out, and the centre too.", "Densities of states are of both spins, and are converged to about 5%, except beside narrow peaks and in dips. Those at the Fermi level are averaged over about 0.1 eV, so beside a steep edge they take in its tail.", "The empty d shell of Sr is projected on for the shares, and not for the counts.", "The d shell of Sr is wide enough to take in part of the neighbours' states, so its weight at the Fermi level can be too high."], "caution": "Some of these results are doubtful; see the notes after them.", "values": {"filled_shells": {"Pd 4d": {"electrons_per_atom": 9.6, "centre_eV": -2.92, "lower_mark_eV": -4.6, "upper_mark_eV": -1.7}, "Zn 3d": {"electrons_per_atom": 10.0, "centre_eV": -7.33, "lower_mark_eV": -7.5, "upper_mark_eV": -6.8}}, "states_at_the_fermi_level_per_eV_per_atom": 0.27, "mean_states_per_eV_per_atom_in_ranges_from_the_fermi_level": {"−1.5 to 0 eV": 0.32, "−0.3 to 0 eV": 0.28, "0 to 0.3 eV": 0.3, "0 to 1.5 eV": 0.37}, "shares_at_the_fermi_level_percent": {"Pd 4d": 21, "Sr 4d": 18, "Zn 3d": 1, "the rest": 60}, "states_at_the_fermi_level_per_eV_per_atom_of_its_element": {"Sr 4d": 0.3, "Pd 4d": 0.11, "Zn 3d": 0.007}}, "structure": {"cell": {"a": 5.665, "c": 3.938}, "sites": [["Sr", "1a", 0, 0, 0], ["Pd", "3g", 0.5, 0, 0.5], ["Zn", "2c", "1/3", "2/3", 0]], "relaxed_in": "r²SCAN", "starting_structure": "a calculated one from the Alexandria database"}, "ground_state": {"method": "r²SCAN", "program": "our DFT code", "energy_above_hull_meV_per_atom": 0, "magnetic_order": "none"}, "notes_on_the_results": {"notes": ["Within 1.5 eV of the Fermi level the density of states, per eV and atom and averaged over about 0.1 eV, is highest (0.61) at +1.20 eV. Within 1.5 eV of the Fermi level it is lowest (0.25) at +0.95 eV.", "The rest of the states lies in shells that aren't named, such as most elements' outer s, or in no orbital, as between the atoms. At the Fermi level it is so large that the named shells are a poor description. Most metals' empty p shells aren't projected on, so their neighbours' counts and shares take in part of that weight."]}, "run_times": {"this_property": ["Our DFT code, r²SCAN single point with density of states, 2 runs (6 atoms, 441 k-points, 3,332-point k-mesh for the density of states): 26 to 28 s each on 4 vCPUs (AMD EPYC).", "Of these, the runs added for the analysis of the shells (methods run: r²SCAN) used 1.7 vCPU-minutes.", "Of these, the runs added for the analysis of the Fermi level (methods run: r²SCAN) used 1.9 vCPU-minutes.", "A calculation may also rest on runs that weren't added for it."]}}